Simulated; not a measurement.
{"formula": "Sn2TeSe3", "space_group": "Pm", "property": "Bader charges", "method": {"name": "r²SCAN+rVV10, with Bader's analysis of the density", "program": "our DFT code", "known_error": "In our tests on over 100 crystals, our DFT code's and VASP's mean charges of an element differed by 0.01 e in the median, and by about 0.3 e at most, in perchlorates, where our DFT code's match a calculation with all the electrons."}, "notes": ["Sites are numbered by element in the order of the structure's list, and are given only where an element's atoms differ by 0.05 e or more.", "A Bader charge is not an oxidation state: in a salt it's usually smaller, and in an alloy it also counts how the atoms share the space.", "Our own script averages the atoms' charges, and gives any maximum of the density on a bond between two like atoms of a non-metal or metalloid to those atoms.", "The values leave out spin–orbit coupling."], "caution": "The crystal's structure or ground state is in some doubt; see the notes after the results.", "structure": {"cell": {"a": 6.366, "b": 3.909, "c": 6.744, "beta": 90.17}, "sites": [["Sn", "1a", 0, 0, 0], ["Sn", "1b", 0.0086, 0.5, 0.5063], ["Te", "1a", 0.7233, 0, 0.3393], ["Se", "1a", 0.2522, 0, 0.6741], ["Se", "1b", 0.2475, 0.5, 0.1677], ["Se", "1b", 0.7596, 0.5, 0.832]], "relaxed_in": "r²SCAN+rVV10", "starting_structure": "a calculated one from the Open Quantum Materials Database"}, "values": {"mean_charges_e": {"Sn": 1.24, "Te": -0.4, "Se": -0.69}, "charges_of_unlike_sites_e": {"Sn1": 1.27, "Sn2": 1.21}, "mean_basin_volumes_Å3": {"Sn": 17.7, "Te": 36.7, "Se": 31.9}}, "ground_state": {"method": "r²SCAN+rVV10", "program": "our DFT code", "energy_above_hull_meV_per_atom": 31, "magnetic_order": "none"}, "notes_on_the_results": {"notes": ["The remaining notes are on the crystal's structure and ground state.", "In r²SCAN+rVV10, a gap as narrow as this crystal's is often half the real one, or less."]}, "run_times": {"this_property": ["Our DFT code, r²SCAN+rVV10 single point with Bader charges (6 atoms, 216 k-points): 25 s on 4 vCPUs (AMD EPYC)."]}}